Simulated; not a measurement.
{"formula": "LaAsO", "space_group": "P2_1/m", "property": "orbital make-up of the electronic states", "method": {"name": "r²SCAN, with Löwdin's projections of the states", "program": "our DFT code", "known_error": "In our tests on 61 crystals, our DFT code and VASP agreed within 0.05 eV on a centre and 1 point on a share nine times in ten, but another choice of orbitals often changes a share by 10 to 60% of itself, and typically moves a centre by 0.1 eV, or by 0.3 for an early metal's d and 0.7 for a metal's p."}, "notes": ["Our DFT code projects the states on free atoms' orbitals, made orthogonal by Löwdin's method, and our own script averages over energy, so counts and shares are approximate.", "A shell's centre is the mean energy of the middle 80% of its filled states, over all its element's atoms, and its marks are the means around their 10% and 90% points. Its count includes its share of the bonds, so a formally empty shell has one too.", "What a shell has below the lowest energy that is counted, as in the 2s bands of N, O and F, is left out, so its count can be short.", "Energies are from the Fermi level, and states are counted down to −12 eV, or −17 for As 4s. A shell may have gaps between its marks, so its centre is a mean and needn't be a level. Weight in a distant band can pull a mark far out, and the centre too.", "Densities of states are of both spins, and are converged to about 5%, except beside narrow peaks and in dips. Those at the Fermi level are averaged over about 0.1 eV, so beside a steep edge they take in its tail.", "The rest of the states lies in shells that aren't named, such as most elements' outer s, or in no orbital, as between the atoms. Most metals' empty p shells aren't projected on, so their neighbours' counts and shares take in part of that weight.", "The d shell of La is wide enough to take in part of the neighbours' states, so its weight in the filled states and at the Fermi level can be too high.", "The f shell of La is empty in the free atom, so its count is mixed in from other states, and its weight in the filled states and at the Fermi level depends much on the projection."], "caution": "The crystal's structure or ground state is in some doubt; see the notes after the results.", "values": {"filled_shells": {"La 5d": {"electrons_per_atom": 1.3, "centre_eV": -3.95, "lower_mark_eV": -5.5, "upper_mark_eV": -1.3}, "La 4f": {"electrons_per_atom": 0.2, "centre_eV": -3.14, "lower_mark_eV": -4.5, "upper_mark_eV": -0.7}, "As 4s": {"electrons_per_atom": 1.7, "centre_eV": -10.77, "lower_mark_eV": -13.0, "upper_mark_eV": -6.3}, "As 4p": {"electrons_per_atom": 3.4, "centre_eV": -2.81, "lower_mark_eV": -5.8, "upper_mark_eV": -0.6}, "O 2p": {"electrons_per_atom": 4.7, "centre_eV": -3.93, "lower_mark_eV": -4.7, "upper_mark_eV": -3.0}}, "states_at_the_fermi_level_per_eV_per_atom": 0.14, "mean_states_per_eV_per_atom_in_ranges_from_the_fermi_level": {"−1.5 to 0 eV": 0.24, "−0.3 to 0 eV": 0.25, "0 to 0.3 eV": 0.13, "0 to 1.5 eV": 0.11}, "shares_at_the_fermi_level_percent": {"As 4p": 67, "La 5d": 14, "La 4f": 5, "As 4s": 5, "O 2p": 4, "the rest": 5}, "states_at_the_fermi_level_per_eV_per_atom_of_its_element": {"La 5d": 0.058, "La 4f": 0.023, "As 4s": 0.022, "As 4p": 0.28, "O 2p": 0.018}}, "structure": {"cell": {"a": 4.257, "b": 4.064, "c": 7.303, "beta": 100.55}, "sites": [["La", "2e", 0.2032, 0.25, 0.3354], ["As", "2e", 0.3696, 0.25, 0.9246], ["O", "2e", 0.7478, 0.25, 0.4931]], "relaxed_in": "r²SCAN", "starting_structure": "a calculated one from the Alexandria database"}, "ground_state": {"method": "r²SCAN", "program": "our DFT code", "energy_above_hull_meV_per_atom": 20, "magnetic_order": "none"}, "notes_on_the_results": {"notes": ["Within 1.5 eV of the Fermi level the density of states, per eV and atom and averaged over about 0.1 eV, is highest (0.41) at the lower end of that range. Within 1.5 eV of the Fermi level it is lowest (0.065) at +0.80 eV.", "The remaining notes are on the crystal's structure and ground state.", "Started from a learned potential's guess instead, DFT relaxes the crystal into another form, with space group Cmcm and 20.19 Å³ per atom, which is 20 meV per atom lower.", "Another structure of this formula, one from Alexandria in space group Cmcm, lies 20 meV per atom below the crystal.", "The ground state's bands, in r²SCAN, touch or overlap only slightly, and that functional can close a real gap."]}, "run_times": {"this_property": ["Our DFT code, r²SCAN single point with density of states (6 atoms, 405 k-points, 2,304-point k-mesh for the density of states): 30 s on 16 vCPUs (AMD EPYC)."]}}